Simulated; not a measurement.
{"formula": "U4Ru7Ge6", "space_group": "Im-3m", "property": "Mössbauer parameters", "of": {"nucleus": "99Ru"}, "method": {"name": "r²SCAN", "program": "dft", "known_error": "In our tests its isomer shifts missed 11 measured ones by 0.06 mm/s on average, of a range of 1.9."}, "notes": ["The parameters are for atoms at rest. Velocities are for the γ ray of 89.4 keV. The coupling is eQVzz, for the excited level's tabulated quadrupole moment Q of +231 mb (Stone, IAEA, INDC(NDS)-0833, 2021). A site's number counts its element's sites in the structure's order.", "The hyperfine field rests on the calculated magnetic order, leaves out its orbital and dipolar parts, which can be as large, and isn't given as a value. In our tests on two oxides, with parallel spins, it was 0.9 and 2.9 times the measured one.", "The isomer shift is against Ru metal, from the density at the nucleus by a straight line that is fitted to the measured shifts of 11 sites. Four of those are complex ions, which we calculated in salts of our own choice. We haven't compared this nucleus's calculated couplings with measured ones.", "Spin–orbit coupling is left out, which can move the gradients at and beside U. In our tests it moved some heavy elements' by next to nothing, and Bi's in Bi₂Se₃ by over half.", "The gradients are those of the magnetic state, whose order, uneven filling of the orbitals or slight distortion can give a site a gradient or an asymmetry that the structure's symmetry forbids.", "The remaining notes are on the crystal's structure and ground state.", "A partly filled 5f shell has several states in r²SCAN, and a calculation can end in one that is up to 0.1 eV per atom above the lowest, with another gap and another ranking of the magnetic orders. In our tests, r²SCAN's volumes for metals with moments on uranium ran from 4% too small to 7% too large.", "DFT can miss strong correlation in the 5f bands of uranium, so the real states at the Fermi level may be quite different.", "r²SCAN can give a metal moments that are too large, or that the real one lacks, and can choose the wrong order."], "caution": "The crystal's structure or ground state is in some doubt; see the notes after the results.", "structure": {"cell": {"a": 8.338}, "sites": [["U", "8c", 0.25, 0.25, 0.25], ["Ru", "2a", 0, 0, 0], ["Ru", "12d", 0.25, 0, 0.5], ["Ge", "12e", 0.313, 0, 0]], "relaxed_in": "r²SCAN", "starting_structure": "a calculated one from the Open Quantum Materials Database"}, "values": {"sites": {"Ru1": {"isomer_shift_mm_per_s": -0.58, "quadrupole_coupling_mm_per_s": 0, "contact_hyperfine_field_T": null}, "Ru2": {"isomer_shift_mm_per_s": -0.21, "quadrupole_coupling_mm_per_s": -0.06, "Vzz_1e21_V_per_m2": -0.8, "asymmetry": 0, "Vzz_axis": "along ⟨100⟩", "contact_hyperfine_field_T": null}}, "mean_isomer_shift_mm_per_s": -0.26}, "ground_state": {"method": "r²SCAN", "program": "dft", "energy_above_hull_meV_per_atom": 0, "magnetic_order": "ferromagnetic"}, "notes_on_the_results": {"notes": ["At Ru1 the calculation gives a contact hyperfine field of −16.1 T, counted as positive along the crystal's net spin moment.", "At Ru2 the calculation gives a contact hyperfine field of +3.6 T, counted as positive along the crystal's net spin moment.", "By Löwdin's projections, Ru1's d orbitals hold 7.39 electrons; Ru2's d orbitals hold 7.27 electrons, and dxy + dx²−y² − (dxz + dyz)/2 − dz² is +0.11, with z along the axis of Vzz. These counts move charge from anions to cations, so they compare only between sites with like neighbours, and to about 0.03 electron. A positive imbalance makes Vzz more positive, but uneven p orbitals, which aren't counted, often outweigh it.", "The remaining notes are on the crystal's structure and ground state.", "The ground state's moments on uranium are the spins alone, without the orbital moments that spin–orbit coupling brings. The real moments on uranium, and their order, may be quite different, and in many such metals they vanish."]}, "run_times": {"this_property": ["r²SCAN single point with electric field gradients, 2 runs (17 atoms, spin-polarised): 49 s (7×7×7 k-mesh) and 80 s (9×9×9 k-mesh) on 16 vCPUs (AMD EPYC).", "r²SCAN single point (17 atoms, 7×7×7 k-mesh, spin-polarised): 52 s on 16 vCPUs (AMD EPYC).", "Together these used 48 vCPU-minutes."]}}